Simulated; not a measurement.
{"material": "amorphous SiO₂/largely crystalline HfO₂ with an oxide layer of 75% Dy and 25% Tl", "family": "dipole layers between amorphous silica and largely crystalline hafnia", "design": {"dopant": "Tl", "codopant": "Dy", "share": 75}, "added_cations_1e14_per_cm2": {"Dy": 5.44, "Tl": 1.81}, "method": "Learned potentials made this structure. NEP89 quenched the two films, and PET-MAD relaxed them, and then, with every mass set to 25 u, melted the middle of the stack at 5000 K, held it at 3200 K for 4.5 ps, cooled it to 1400 K in 9 ps and then to 100 K, and relaxed it. r²SCAN in our DFT code at 500 eV (PAW, Γ point, dipole correction) then relaxed it for up to 12 steps, towards 0.12 eV/Å. Atoms tagged 0 stayed where the potentials put them, and those tagged 2 moved as one body. The undoped stacks' and crystalline oxides' values were calculated beforehand in our DFT code, with the same PAW files. A threshold shift is the vacuum step of a blank, which is the same stack with a layer of HfO₂, less this stack's. The learned potential is poor for open 4f shells, so it melted Y in place of Dy, and only the DFT relaxation tells the two apart. There Dy is trivalent, with its 4f electrons held in the core, so their levels are left out of the gap.", "check_against_measurements": "This method missed its check: for six elements, differences between mean shifts were 0.32 V off, where 0.25 was allowed and predicting no change gives 0.44. That supports a large change's direction, and not its size. The other quantities are unchecked. Measured with Dy alone, in other stacks: about −0.25 V from a 1 nm cap, of which an unknown share reached the interface (Van Elshocht et al., Journal of Vacuum Science and Technology B 27, 209, 2009). No measured shift was compared for Tl.", "limits": "There is no silicon channel, gate metal or fixed charge, and the layer was put at the interface by hand. The potentials have no explicit long-range electrostatics. PET-MAD's energies favour large dipoles more than r²SCAN's do, so it probably exaggerates differences between layers. The slab's free faces can set its gap. The melt's height is fixed by an assumed volume for each oxide, which the added thickness mostly repeats.", "note": "This is one small glass. Its step scatters from glass to glass by 0.6 to 1.2 V, depending on the layer, so only the mean of many is a prediction. A state's shares are as our DFT code divides it among the atoms, and another division would give other shares.", "caution": "Some of these results are doubtful; see the notes after them.", "zero_of_the_shifts": "The blank only adds HfO₂ to HfO₂, which should shift nothing, yet its vacuum step lies 0.26 ± 0.05 V from that of the stack with no layer, for an unknown cause. So the zero of these shifts is unsure by about that much, and those from the blank were mostly more negative than the measured ones.", "threshold_shift_of_all_cells_V": {"mean": -0.504, "standard_error": 0.078, "cells": 124, "mean_from_the_stack_with_no_layer": -0.222}, "r2SCAN": {"vacuum_step_hafnia_less_silica_eV": -1.31, "slab_gap_eV": 3.411, "highest_filled_state_shares": {"O": 0.79, "Si": 0.02, "Hf": 0.01, "Tl": 0.16, "Dy": 0.02}, "lowest_empty_state_shares": {"O": 0.47, "Si": 0.0, "Hf": 0.52, "Tl": 0.0, "Dy": 0.0}, "threshold_shift_V": -0.365, "largest_force_left_eV_per_angstrom": 0.112, "dopants": {"Dy": {"effective_coordination_number": 5.49, "oxygen_bond_angstrom": 2.285, "share_of_its_oxygens_on_Si": 0.46, "share_of_its_oxygens_on_Hf": 0.61}, "Tl": {"effective_coordination_number": 4.23, "oxygen_bond_angstrom": 2.708, "share_of_its_oxygens_on_Si": 0.5, "share_of_its_oxygens_on_Hf": 0.6}}, "Si_O_Si_bridges": 43, "oxygens_on_one_Si": 10, "O_O_bonds": 0}, "structure_from_the_learned_potentials": {"cell_angstrom": [10.5, 10.5, 29.0], "elements": "O O O Si O O O Si Si Si O O O O Si O O O O O O O O O O Si Si O O O Si Si O Si O O Si O O O Si Si Si O Si O O Si O O O O O O O O Si O Si O O Si Si O Si O Si Si O Si O O O Hf O O Hf O O Hf O O O Hf O O Hf Hf Hf O O Hf Hf O O O Hf Hf O O O O O O O Hf O Hf Hf Hf O O O O O O O Hf O O Hf O O Hf O Hf O O O Hf Hf O Hf O O O O O O O O Hf Hf O Tl Dy O Tl Dy Dy O O Dy Dy O Dy O O O O O O", "tags": "100111011010110110000010100110101110001000001010011100100010110000110111221221111112122221112211212222122111121212221111221121111111212112222121111111111111111111", "positions_angstrom": [[7.786, 6.558, 13.774], [8.244, 7.063, 5.016], [1.873, 1.411, 6.835], [2.358, 1.433, 12.929], [7.374, 5.84, 9.204], [2.395, 6.14, 9.968], [1.326, 9.439, 7.104], [6.586, 6.029, 10.629], [9.693, 2.626, 9.463], [7.905, 9.722, 8.311], [6.239, 1.237, 11.659], [9.821, 8.393, 6.294], [5.734, 8.042, 13.466], [2.138, 0.618, 11.562], [4.308, 3.884, 6.224], [9.918, 1.253, 12.854], [6.054, 2.531, 9.424], [9.495, 9.501, 8.641], [7.973, 9.884, 5.101], [5.726, 4.216, 5.501], [7.394, 2.097, 5.368], [3.8, 10.243, 7.329], [9.502, 3.877, 12.575], [7.485, 3.846, 7.418], [5.023, 6.353, 10.279], [7.238, 3.66, 5.805], [0.405, 1.994, 6.584], [0.292, 2.57, 10.64], [3.866, 2.113, 12.829], [1.698, 5.361, 7.571], [3.708, 5.547, 10.766], [2.68, 9.256, 7.952], [3.961, 3.976, 10.361], [2.334, 9.543, 11.166], [8.425, 1.815, 10.066], [7.784, 0.582, 7.431], [1.443, 4.853, 6.041], [3.001, 4.612, 5.53], [6.037, 2.563, 14.021], [8.394, 4.509, 5.026], [8.338, 4.94, 8.276], [3.43, 1.327, 7.225], [1.965, 6.646, 8.51], [0.536, 7.417, 8.567], [4.443, 9.053, 13.448], [4.382, 4.26, 7.828], [9.361, 4.21, 9.281], [0.031, 8.687, 7.697], [7.431, 8.528, 7.273], [2.518, 9.536, 9.554], [3.666, 9.044, 12.024], [3.631, 8.621, 14.8], [0.649, 3.451, 5.948], [0.347, 5.81, 5.237], [6.976, 10.246, 9.574], [4.195, 2.248, 6.137], [9.213, 5.822, 5.552], [9.158, 5.789, 7.179], [6.887, 1.319, 10.148], [9.852, 1.128, 5.704], [1.033, 8.757, 11.662], [10.444, 2.632, 12.261], [8.248, 0.815, 5.877], [3.086, 7.684, 7.892], [8.273, 8.459, 5.858], [10.147, 2.132, 7.98], [7.286, 7.832, 12.866], [4.608, 3.216, 9.097], [3.798, 1.894, 8.697], [5.392, 1.477, 13.024], [7.211, 7.379, 11.305], [6.712, 4.807, 11.652], [9.261, 0.999, 21.708], [5.337, 9.836, 22.409], [1.998, 5.12, 15.394], [4.064, 2.693, 23.606], [5.536, 6.156, 22.096], [4.912, 1.33, 17.167], [9.497, 7.958, 21.274], [10.125, 4.168, 19.591], [8.245, 4.472, 18.95], [2.42, 4.459, 18.339], [9.15, 5.002, 15.178], [2.957, 7.719, 23.353], [3.362, 2.794, 15.67], [1.169, 4.369, 21.913], [5.43, 2.623, 22.066], [7.891, 0.956, 23.244], [0.499, 6.366, 21.896], [5.505, 2.629, 19.973], [3.209, 2.102, 19.422], [5.067, 0.81, 19.166], [2.717, 4.372, 23.216], [3.518, 9.674, 23.801], [9.17, 3.889, 21.409], [10.467, 6.764, 17.024], [0.098, 2.567, 22.173], [1.671, 0.933, 19.081], [6.136, 8.105, 22.898], [6.985, 5.944, 23.594], [3.923, 4.276, 21.571], [6.451, 4.342, 21.689], [1.545, 1.528, 17.212], [8.851, 9.478, 23.207], [1.262, 8.314, 22.443], [1.766, 3.642, 16.738], [0.48, 9.911, 19.754], [7.271, 8.838, 19.453], [6.629, 5.732, 18.944], [8.112, 7.578, 22.768], [3.389, 10.102, 18.688], [9.26, 2.626, 23.726], [10.362, 3.67, 17.563], [1.586, 2.702, 23.778], [1.687, 6.128, 23.657], [1.241, 0.71, 22.238], [7.556, 8.297, 15.867], [8.56, 4.242, 16.861], [1.405, 9.068, 17.16], [7.136, 6.964, 20.799], [10.348, 9.806, 21.645], [3.99, 7.746, 21.695], [2.09, 7.605, 19.638], [3.916, 7.997, 19.218], [6.274, 0.013, 23.984], [3.983, 3.996, 19.507], [8.955, 8.572, 18.552], [0.529, 2.386, 20.052], [7.336, 5.867, 16.984], [0.392, 8.03, 18.586], [5.387, 3.146, 16.228], [2.051, 0.478, 14.189], [8.023, 4.27, 23.092], [5.361, 4.31, 17.956], [6.554, 0.895, 21.68], [0.137, 6.012, 19.901], [7.37, 2.879, 16.234], [6.784, 2.709, 23.574], [9.415, 6.002, 23.104], [3.94, 0.897, 21.73], [4.142, 5.984, 23.615], [9.056, 7.071, 15.492], [2.816, 1.093, 23.377], [0.088, 7.977, 14.604], [10.426, 6.2, 11.42], [5.686, 7.129, 15.969], [5.194, 4.947, 15.131], [8.376, 0.074, 16.586], [10.316, 9.693, 13.183], [7.619, 4.298, 13.51], [3.832, 7.416, 17.274], [5.357, 9.419, 20.274], [3.05, 0.258, 16.188], [3.419, 4.295, 13.899], [6.921, 0.097, 18.634], [1.913, 7.36, 15.848], [1.491, 2.839, 12.947], [3.346, 5.662, 12.308], [6.161, 7.659, 18.351], [5.053, 0.055, 13.762], [8.29, 9.048, 13.001], [4.803, 5.984, 19.885]]}, "structure_after_r2SCAN": {"cell_angstrom": [10.5, 10.5, 29.0], "elements": "O O O Si O O O Si Si Si O O O O Si O O O O O O O O O O Si Si O O O Si Si O Si O O Si O O O Si Si Si O Si O O Si O O O O O O O O Si O Si O O Si Si O Si O Si Si O Si O O O Hf O O Hf O O Hf O O O Hf O O Hf Hf Hf O O Hf Hf O O O Hf Hf O O O O O O O Hf O Hf Hf Hf O O O O O O O Hf O O Hf O O Hf O Hf O O O Hf Hf O Hf O O O O O O O O Hf Hf O Tl Dy O Tl Dy Dy O O Dy Dy O Dy O O O O O O", "tags": "100111011010110110000010100110101110001000001010011100100010110000110111221221111112122221112211212222122111121212221111221121111111212112222121111111111111111111", "positions_angstrom": [[8.136, 6.707, 13.72], [8.244, 7.063, 5.016], [1.873, 1.411, 6.835], [2.596, 1.574, 12.828], [7.345, 5.794, 9.2], [2.451, 6.141, 9.946], [1.326, 9.439, 7.104], [6.642, 6.093, 10.639], [9.742, 2.653, 9.452], [7.905, 9.722, 8.311], [6.41, 1.179, 11.61], [9.821, 8.393, 6.294], [6.132, 8.223, 13.356], [2.358, 0.699, 11.496], [4.308, 3.884, 6.224], [10.17, 1.351, 12.882], [6.068, 2.515, 9.418], [9.495, 9.501, 8.641], [7.973, 9.884, 5.101], [5.726, 4.216, 5.501], [7.394, 2.097, 5.368], [3.8, 10.243, 7.329], [9.665, 3.919, 12.395], [7.485, 3.846, 7.418], [5.094, 6.482, 10.274], [7.238, 3.66, 5.805], [0.405, 1.994, 6.584], [0.409, 2.532, 10.548], [4.126, 2.201, 12.671], [1.698, 5.361, 7.571], [3.795, 5.635, 10.735], [2.68, 9.256, 7.952], [4.072, 4.05, 10.365], [2.63, 9.633, 11.137], [8.48, 1.82, 10.028], [7.784, 0.582, 7.431], [1.443, 4.853, 6.041], [3.001, 4.612, 5.53], [6.301, 2.686, 13.827], [8.394, 4.509, 5.026], [8.338, 4.94, 8.276], [3.43, 1.327, 7.225], [1.965, 6.646, 8.51], [0.536, 7.417, 8.567], [4.805, 9.164, 13.292], [4.382, 4.26, 7.828], [9.378, 4.222, 9.272], [0.031, 8.687, 7.697], [7.431, 8.528, 7.273], [2.605, 9.581, 9.532], [4.08, 9.239, 11.85], [3.94, 8.692, 14.566], [0.649, 3.451, 5.948], [0.347, 5.81, 5.237], [6.981, 10.235, 9.559], [4.195, 2.248, 6.137], [9.213, 5.822, 5.552], [9.158, 5.789, 7.179], [6.958, 1.315, 10.083], [9.852, 1.128, 5.704], [1.442, 8.78, 11.755], [10.652, 2.691, 12.175], [8.248, 0.815, 5.877], [3.086, 7.684, 7.892], [8.273, 8.459, 5.858], [10.147, 2.132, 7.98], [7.661, 7.93, 12.729], [4.626, 3.216, 9.094], [3.798, 1.894, 8.697], [5.613, 1.544, 12.937], [7.432, 7.403, 11.211], [6.663, 4.942, 11.765], [10.065, 0.994, 21.39], [6.141, 9.831, 22.091], [2.685, 5.114, 15.14], [4.867, 2.688, 23.289], [6.34, 6.151, 21.778], [5.602, 1.325, 16.898], [10.321, 7.937, 20.956], [10.828, 4.137, 19.252], [8.95, 4.436, 18.601], [3.122, 4.424, 18.078], [9.768, 5.162, 14.874], [3.761, 7.714, 23.035], [4.039, 2.843, 15.442], [1.973, 4.364, 21.596], [6.234, 2.618, 21.748], [8.695, 0.951, 22.926], [1.303, 6.36, 21.578], [6.267, 2.629, 19.651], [3.963, 2.092, 19.16], [5.773, 0.806, 18.891], [3.521, 4.367, 22.898], [4.322, 9.669, 23.484], [9.949, 3.871, 21.094], [11.098, 6.708, 16.82], [0.902, 2.562, 21.855], [2.41, 0.931, 18.821], [6.94, 8.1, 22.58], [7.789, 5.939, 23.276], [4.727, 4.271, 21.253], [7.255, 4.337, 21.371], [2.255, 1.517, 16.981], [9.655, 9.472, 22.889], [2.066, 8.309, 22.126], [2.452, 3.638, 16.465], [1.185, 9.904, 19.432], [7.965, 8.855, 19.073], [7.377, 5.738, 18.664], [8.916, 7.573, 22.45], [4.092, 10.08, 18.424], [10.063, 2.621, 23.408], [11.038, 3.632, 17.216], [2.39, 2.697, 23.46], [2.491, 6.123, 23.339], [2.045, 0.705, 21.92], [8.083, 8.473, 15.703], [9.272, 4.268, 16.505], [2.076, 9.009, 16.925], [7.927, 6.964, 20.451], [11.152, 9.801, 21.327], [4.794, 7.741, 21.377], [2.801, 7.571, 19.439], [4.606, 7.994, 18.935], [7.078, 0.008, 23.666], [4.724, 3.994, 19.212], [9.654, 8.554, 18.2], [1.276, 2.39, 19.739], [8.088, 5.952, 16.718], [1.088, 7.982, 18.362], [6.018, 3.11, 16.004], [2.388, 0.632, 14.111], [8.827, 4.265, 22.774], [6.096, 4.33, 17.668], [7.358, 0.89, 21.362], [0.851, 5.961, 19.598], [8.018, 3.042, 15.703], [7.588, 2.704, 23.256], [10.219, 5.997, 22.786], [4.744, 0.892, 21.412], [4.946, 5.979, 23.297], [9.554, 7.166, 15.43], [3.62, 1.088, 23.059], [0.539, 8.064, 14.488], [10.933, 6.277, 11.874], [6.292, 7.158, 15.75], [5.901, 5.041, 14.918], [9.049, 0.154, 16.279], [10.669, 9.806, 13.148], [7.912, 4.448, 13.489], [4.459, 7.427, 17.007], [6.112, 9.432, 19.965], [3.641, 0.165, 15.918], [4.198, 4.364, 13.678], [7.626, 0.116, 18.275], [2.419, 7.319, 15.542], [1.711, 2.947, 12.787], [3.451, 5.792, 12.281], [6.804, 7.652, 18.06], [5.296, 0.18, 13.789], [8.695, 9.121, 12.751], [5.566, 5.962, 19.606]]}, "notes_on_the_results": {"known_limit": "Where our DFT code holds a lanthanide's 4f shell in the core, it uses pslibrary's PAW files with an added f projector. That projector was set by agreement with VASP, so a repeat in VASP isn't wholly independent. "}, "run_times": ["melt and quench of 2 cells with the learned potential PET-MAD, 64 runs (162 atoms): 2,609 to 7,715 s each on 4 vCPUs (AMD EPYC, Intel Xeon).", "r²SCAN relaxation in our DFT code, 124 runs (162 atoms): 99 to 851 s each on 16 vCPUs (AMD EPYC, Intel Xeon).", "HSE06 single point in our DFT code, 4 runs (162 atoms): 441 to 795 s each on 16 vCPUs (AMD EPYC, Intel Xeon)."]}